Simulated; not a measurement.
{"formula": "Fe6Pd5Pt", "space_group": "Immm", "property": "orbital make-up of the electronic states", "method": {"name": "r²SCAN, with Löwdin's projections of the states", "program": "our DFT code", "known_error": "In our tests on 61 crystals, our DFT code and VASP agreed within 0.05 eV on a centre and 1 point on a share nine times in ten, but another choice of orbitals often changes a share by 10 to 60% of itself, and typically moves a centre by 0.1 eV, or by 0.3 for an early metal's d and 0.7 for a metal's p."}, "notes": ["Our DFT code projects the states on free atoms' orbitals, made orthogonal by Löwdin's method, and our own script averages over energy, so counts and shares are approximate.", "A shell's centre is the mean energy of the middle 80% of its filled states, over all its element's atoms, and its marks are the means around their 10% and 90% points. Its count includes its share of the bonds, so a formally empty shell has one too.", "Energies are from the Fermi level, and states are counted down to −12 eV. A shell may have gaps between its marks, so its centre is a mean and needn't be a level. Weight in a distant band can pull a mark far out, and the centre too.", "Densities of states are of both spins, and are converged to about 5%, except beside narrow peaks and in dips. Those at the Fermi level are averaged over about 0.1 eV, so beside a steep edge they take in its tail.", "The rest of the states lies in shells that aren't named, such as most elements' outer s, or in no orbital, as between the atoms. Most metals' empty p shells aren't projected on, so their neighbours' counts and shares take in part of that weight.", "These states are calculated without spin–orbit coupling, which would split Pt 5d.", "The remaining notes are on the crystal's structure and ground state.", "r²SCAN puts the magnetic metals Cr, Fe and Co too low in energy beside many of their compounds, so one that has been made can seem unstable, most of all where that element is among its competing phases.", "r²SCAN can give a metal moments that are too large, or that the real one lacks, and can choose the wrong order."], "structure": {"cell": {"a": 3.844, "b": 7.446, "c": 11.509}, "sites": [["Fe", "4g", 0, 0.2513, 0], ["Fe", "8l", 0, 0.2493, 0.3338], ["Pd", "2b", 0, 0.5, 0.5], ["Pd", "4i", 0, 0, 0.1657], ["Pd", "4j", 0.5, 0, 0.3313], ["Pt", "2c", 0.5, 0.5, 0]], "relaxed_in": "r²SCAN", "starting_structure": "a calculated one from the Alexandria database"}, "values": {"filled_shells": {"Fe 3d": {"electrons_per_atom": 6.5, "centre_eV": -3.23, "lower_mark_eV": -5.3, "upper_mark_eV": -0.7}, "Pd 4d": {"electrons_per_atom": 9.3, "centre_eV": -3.52, "lower_mark_eV": -5.5, "upper_mark_eV": -1.6}, "Pt 5d": {"electrons_per_atom": 9.1, "centre_eV": -3.78, "lower_mark_eV": -5.8, "upper_mark_eV": -1.5}}, "states_at_the_fermi_level_per_eV_per_atom": 0.61, "mean_states_per_eV_per_atom_in_ranges_from_the_fermi_level": {"−1.5 to 0 eV": 0.8, "−0.3 to 0 eV": 0.67, "0 to 0.3 eV": 0.57, "0 to 1.5 eV": 0.84}, "shares_at_the_fermi_level_percent": {"Fe 3d": 65, "Pd 4d": 12, "Pt 5d": 2, "the rest": 21}, "states_at_the_fermi_level_per_eV_per_atom_of_its_element": {"Fe 3d": 0.79, "Pd 4d": 0.17, "Pt 5d": 0.18}}, "ground_state": {"method": "r²SCAN", "program": "our DFT code", "energy_above_hull_meV_per_atom": 13, "magnetic_order": "ferromagnetic"}, "notes_on_the_results": {"notes": ["Within 1.5 eV of the Fermi level the density of states, per eV and atom and averaged over about 0.1 eV, is highest (1.38) at the lower end of that range. Within 1.5 eV of the Fermi level it is lowest (0.55) at +0.60 eV."]}, "run_times": {"this_property": ["Our DFT code, r²SCAN single point with density of states (12 atoms, 10×10×10 k-mesh, 19×19×19 k-mesh for the density of states, spin-polarised): 10 min on 16 vCPUs (AMD EPYC)."]}}